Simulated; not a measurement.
{"formula": "Cu2HfTe3", "space_group": "C2/m", "property": "phonon spectrum", "method": {"name": "harmonic phonons by finite displacements in r²SCAN", "program": "The DFT code for the forces and phonopy 4.13 for the interpolation, with our own scripts for the force constants and sums", "known_error": "In our tests of r²SCAN on insulators without moments, the highest optical frequency at Γ, without any longitudinal shift, was typically 1.3% from the measured one (91 crystals) and the entropy at 298 K 1.2% (62), with nine in ten within about 6 and 4%, but one soft polar mode was 30% too low."}, "notes": ["The force constants are from frozen waves at 6 distinct wavevectors, on a superlattice that is at least 8 Å across. The softest waves were calculated again with more k-points.", "On a superlattice under 10 Å across the displacements may be off by 5% or more, since it has few of the long waves on which they rest.", "The sums over the modes are given whether or not the crystal survives to each temperature, and leave out anharmonicity and thermal expansion.", "An instability between the calculated wavevectors could be missed, as could a weak one to a uniform strain.", "The Debye temperature is that of a Debye spectrum with the same mean frequency, and can lie far from the usual one, which rests on the sound waves.", "The dispersion's lines are in the reciprocal axes of the conventional cell, and run from Γ up to the wave that doubles the primitive cell. A point with * is interpolated, which is least sure for the lowest branches, and can make a real mode imaginary. On a superlattice under 10 Å across, a low mode with * can be off by half or more, as one was in our test of HfVGe. Without the LO–TO splitting, its longitudinal modes may be too low at ζ = 0, and any interpolated point is less sure.", "Wavevectors q are in the reciprocal axes of the conventional cell.", "The values leave out spin–orbit coupling.", "The remaining notes are on the crystal's structure and ground state.", "The ground state's two gaps alone don't show whether spin–orbit coupling has inverted the bands.", "r²SCAN puts Cu's and Ag's filled d levels too high, so such a compound's gap is typically 0.6 to 1.1 eV too narrow, and can close."], "caution": "Some of these results are doubtful; see the notes after them.", "values": {"has_imaginary_modes": false, "highest_frequency_cm-1": 212, "optical_frequencies_at_gamma_cm-1": [41, 51, 54, 58, 63, 64, 69, 88, 89, 96, 101, 107, 112, 115, 120, 130, 130, 130, 133, 138, 139, 149, 152, 155, 157, 159, 160, 174, 175, 186, 190, 204, 207], "frequencies_at_zone_boundary_cm-1": {"q = (1, 0, 0)": [20, 25, 31, 36, 49, 55, 60, 64, 67, 68, 76, 90, 95, 96, 107, 112, 114, 122, 130, 130, 131, 134, 138, 142, 149, 152, 153, 159, 160, 162, 174, 175, 188, 189, 204, 206], "q = (0, 0, 1/2)": [29, 29, 42, 53, 55, 57, 58, 60, 66, 76, 78, 89, 90, 98, 104, 114, 120, 125, 126, 130, 130, 132, 132, 139, 147, 149, 154, 159, 159, 160, 171, 180, 186, 186, 204, 212], "q = (1, 0, 1/2)": [34, 36, 40, 51, 54, 55, 58, 66, 67, 68, 71, 89, 91, 104, 110, 111, 119, 120, 127, 129, 129, 130, 132, 139, 147, 152, 154, 159, 159, 159, 171, 179, 186, 187, 207, 208], "q = (1/2, 1/2, 0)": [56, 59, 64, 68, 69, 69, 78, 80, 85, 85, 93, 99, 101, 103, 107, 118, 120, 123, 125, 126, 129, 133, 135, 142, 147, 147, 156, 156, 157, 158, 178, 178, 195, 195, 198, 199], "q = (1/2, 1/2, 1/2)": [56, 60, 61, 63, 67, 70, 71, 78, 79, 80, 87, 92, 100, 101, 103, 121, 122, 125, 126, 126, 131, 139, 146, 146, 149, 150, 153, 154, 158, 160, 176, 177, 194, 194, 198, 199]}, "dispersion_cm-1": {"(ζ, 0, 0)": {"ζ = 0": [0, 0, 0, 41, 51, 54, 58, 63, 64, 69, 88, 89, 96, 101, 107, 112, 115, 120, 130, 130, 130, 133, 138, 139, 149, 152, 155, 157, 159, 160, 174, 175, 186, 190, 204, 207], "ζ = 1/2*": [13, 15, 29, 38, 43, 54, 61, 63, 68, 70, 80, 90, 96, 98, 107, 112, 115, 121, 130, 130, 130, 133, 138, 141, 149, 152, 154, 159, 160, 160, 174, 175, 187, 190, 204, 207], "ζ = 1": [20, 25, 31, 36, 49, 55, 60, 64, 67, 68, 76, 90, 95, 96, 107, 112, 114, 122, 130, 130, 131, 134, 138, 142, 149, 152, 153, 159, 160, 162, 174, 175, 188, 189, 204, 206]}, "(0, ζ, 0)": {"ζ = 0": [0, 0, 0, 41, 51, 54, 58, 63, 64, 69, 88, 89, 96, 101, 107, 112, 115, 120, 130, 130, 130, 133, 138, 139, 149, 152, 155, 157, 159, 160, 174, 175, 186, 190, 204, 207], "ζ = 1/2*": [57, 57, 65, 67, 68, 71, 77, 79, 84, 86, 92, 99, 101, 104, 106, 118, 120, 124, 124, 126, 129, 134, 134, 142, 147, 147, 156, 156, 157, 158, 178, 178, 195, 195, 198, 199], "ζ = 1": [20, 25, 31, 36, 49, 55, 60, 64, 67, 68, 76, 90, 95, 96, 107, 112, 114, 122, 130, 130, 131, 134, 138, 142, 149, 152, 153, 159, 160, 162, 174, 175, 188, 189, 204, 206]}, "(0, 0, ζ)": {"ζ = 0": [0, 0, 0, 41, 51, 54, 58, 63, 64, 69, 88, 89, 96, 101, 107, 112, 115, 120, 130, 130, 130, 133, 138, 139, 149, 152, 155, 157, 159, 160, 174, 175, 186, 190, 204, 207], "ζ = 1/4*": [18, 19, 33, 42, 54, 55, 60, 61, 67, 70, 82, 89, 92, 100, 105, 115, 117, 123, 127, 129, 130, 130, 135, 141, 147, 151, 154, 159, 159, 160, 173, 177, 186, 188, 203, 210], "ζ = 1/2": [29, 29, 42, 53, 55, 57, 58, 60, 66, 76, 78, 89, 90, 98, 104, 114, 120, 125, 126, 130, 130, 132, 132, 139, 147, 149, 154, 159, 159, 160, 171, 180, 186, 186, 204, 212]}}, "density_of_states": {"bin_width_cm-1": 20, "percent_of_modes": [0, 3, 9, 15, 11, 9, 17, 19, 7, 7, 4]}, "mean_frequency_cm-1": 120, "mean_frequency_by_element_cm-1": {"Cu": 127, "Hf": 110, "Te": 118}, "debye_temperature_of_the_mean_frequency_K": 230, "widest_gap_cm-1": 9, "branch_groups": [{"branches": 30, "range_cm-1": [0, 162], "kinetic_energy_percent": {"Te": 52, "Cu": 31, "Hf": 17}}, {"branches": 2, "range_cm-1": [171, 180], "kinetic_energy_percent": {"Cu": 55, "Te": 36}}, {"branches": 4, "range_cm-1": [186, 212], "kinetic_energy_percent": {"Te": 42, "Cu": 42, "Hf": 16}}], "zero_point_energy_meV_per_atom": 22.3, "vibrational_free_energy_meV_per_atom": {"50 K": 21, "100 K": 15, "200 K": -11, "298 K": -48, "600 K": -208, "1000 K": -479}, "vibrational_entropy_J_per_K_mol_atoms": {"50 K": 6.2, "100 K": 16.9, "200 K": 31.9, "298 K": 41.4, "600 K": 58.5, "1000 K": 71.2}, "isochoric_heat_capacity_J_per_K_mol_atoms": {"50 K": 11.0, "100 K": 19.3, "200 K": 23.3, "298 K": 24.2, "600 K": 24.7, "1000 K": 24.9}, "isochoric_specific_heat_at_298_K_J_per_g_K": 0.211, "mean_on_site_force_constant_N_per_m": {"Cu": 68, "Hf": 152, "Te": 120}, "rms_displacement_along_one_axis_at_298_K_Å": {"Cu": 0.118, "Hf": 0.09, "Te": 0.095}, "rms_displacement_along_one_axis_at_0_K_Å": {"Cu": 0.05, "Hf": 0.033, "Te": 0.037}, "rms_displacement_by_axis_at_298_K_Å": {"Cu": {"a": 0.12, "b": 0.121, "c": 0.112}, "Hf": {"a": 0.089, "b": 0.091, "c": 0.09}, "Te": {"a": 0.096, "b": 0.095, "c": 0.093}}}, "structure": {"cell": {"a": 20.421, "b": 4.079, "c": 7.314, "beta": 98.89}, "sites": [["Cu", "4i", 0.0487, 0, 0.1492], ["Cu", "4i", 0.2859, 0, 0.5752], ["Hf", "4i", 0.3535, 0, 0.9469], ["Te", "4i", 0.0807, 0, 0.8226], ["Te", "4i", 0.2496, 0, 0.2176], ["Te", "4i", 0.4152, 0, 0.6389]], "relaxed_in": "r²SCAN", "starting_structure": "a measured one from the Crystallography Open Database"}, "ground_state": {"method": "r²SCAN", "program": "dft", "energy_above_hull_meV_per_atom": 0, "magnetic_order": "none"}, "notes_on_the_results": {"notes": ["With so small a gap the electrons are smeared by 0.15 eV, as a metal's are, which can put some of them across it.", "The band gap in r²SCAN is too small for Born charges, so the LO–TO splitting is left out near Γ, and the top of each band of modes may be too low. So may the highest frequency, and any gap between the bands may be too wide or not be real.", "The zone's boundary is listed only where a wave doubles the cell. The softest mode there has 54% of its kinetic energy on Te, 27% on Hf and 19% on Cu, and moves the atoms mostly along c."]}, "run_times": {"this_property": ["r²SCAN single point, 110 runs: from 23 s (12 atoms, 216 k-points) to 3.4 min (24 atoms, 256 k-points) on 16 vCPUs, summing to 2.4 h.", "phonopy, phonon spectrum and thermal properties from given force constants (12 atoms): 2 s on 4 vCPUs (AMD EPYC).", "phonopy, phonon density of states from given force constants (12 atoms): 2 s on 4 vCPUs (AMD EPYC).", "phonopy, phonon dispersion from given force constants (12 atoms): 2 s on 4 vCPUs (AMD EPYC).", "Together these used 39 vCPU-hours."]}}